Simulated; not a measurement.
{"material": "amorphous Al₀.₈B₀.₂O₁.₀₉N₀.₂₇ on GaN", "family": "amorphous insulators on GaN and silicon carbide", "design": {"channel": "GaN", "host": "Al", "guest": "B", "share": 0.2, "nitrogen": 0.2}, "what": "one cell of amorphous Al₀.₈B₀.₂O₁.₀₉N₀.₂₇", "formula": "Al44B11N15O60", "method": "Quenched from the melt with the learned potential PET-MAD, which also gave the vibrations, and relaxed with its cell in r²SCAN (our DFT code). The gap with vibrations is from one snapshot, so its difference from the gap at rest is noisy. A gap is at Γ. It passes over one filled level for every 20 anions, and up to as many empty ones that are spread over fewer than ten atoms. The optical permittivity is from r²SCAN in VASP.", "check_against_measurements": {"summary": "Barriers for holes were compared with 18 photoemission values from three groups, mostly of simple oxides on GaN. A change of insulator within one group's values was 0.63 eV off, against 1.03 eV for predicting no change, but among the metal oxides alone it was hardly better than predicting no change. Barriers for electrons failed the same check (1.6 eV off, no better than no change), and oxynitrides, the interface's own dipole and the other properties are unchecked.", "properties": {"barrier for holes": {"bar": "missed, with an error in a change of 0.63 eV, where 0.5 was allowed and predicting no change gives 1.03", "least_change_taken_as_resolved": "0.65 eV"}}, "failed": {"barrier for electrons": "an error in a change of 1.63 eV, against a bar of 0.50 and 1.60 for predicting no change"}}, "known_limit": "Against 12 measured cases on GaN and SiC, ten of this method's conduction edges were within about 0.8 eV, as often high as low. MgO's was about 3 eV too low, and that of an oxide of Al and Ti 1.5 eV too high. So a change in the barrier for electrons between insulators was no better than predicting none.", "caveats": ["By our own rule, a cell is partly crystallised if its cations' strongest Bragg peak is over half a perfect crystal's. Glassy ones have 0.15 to 0.4 of it, and some lie between.", "The hybrid's gaps of these glasses can miss those of real films by about 2 eV either way. Silica's is 9.9 eV against a measured 8.9 (Afanas'ev and Stesmans, 2000), and MgO's barriers on GaN are 2.3 eV for holes and 0.1 for electrons, against a measured 1.2 and 2.8 (Supardan and colleagues, 2019)."], "quench_ps": 13.8, "partly_crystallised": false, "gap_ev": {"r2scan": 3.822, "hse06": 4.717, "dielectric_dependent_pbe0": 6.615, "dielectric_dependent_pbe0_with_vibrations": 6.346}, "cations": {"Al": {"anions_around": 4.318, "median_bond_angstrom": 1.825}, "B": {"anions_around": 2.818, "median_bond_angstrom": 1.395}}, "largest_force_left_ev_angstrom": 0.045, "structure_from_learned_potential": {"lattice_angstrom": [[11.902, 0.0, 0.0], [0.0, 11.902, 0.0], [0.0, 0.0, 11.902]], "sites_fractional": [["B", 0.3077, 0.4564, 0.4428], ["O", 0.8552, 0.3415, 0.7606], ["O", 0.8404, 0.3519, 0.0039], ["Al", 0.9329, 0.3716, 0.6344], ["Al", 0.9397, 0.9805, 0.4957], ["Al", 0.0049, 0.2952, 0.2464], ["O", 0.9564, 0.1527, 0.868], ["O", 0.7216, 0.215, 0.2063], ["B", 0.5943, 0.5429, 0.692], ["O", 0.8378, 0.5643, 0.1613], ["O", 0.9318, 0.1008, 0.4081], ["Al", 0.0836, 0.6308, 0.9224], ["N", 0.5525, 0.5845, 0.3877], ["N", 0.5696, 0.078, 0.7942], ["B", 0.709, 0.5706, 0.863], ["O", 0.7231, 0.8749, 0.8068], ["O", 0.5028, 0.8551, 0.6998], ["N", 0.9536, 0.9928, 0.0067], ["Al", 0.8578, 0.7506, 0.4808], ["O", 0.2192, 0.3508, 0.7241], ["N", 0.0989, 0.7586, 0.0019], ["N", 0.7, 0.5794, 0.982], ["Al", 0.4503, 0.1156, 0.8977], ["N", 0.963, 0.2074, 0.1305], ["B", 0.4823, 0.8648, 0.3916], ["B", 0.9129, 0.0833, 0.9445], ["O", 0.8742, 0.7534, 0.6289], ["Al", 0.4174, 0.6515, 0.3598], ["O", 0.9802, 0.7104, 0.4089], ["O", 0.2187, 0.3638, 0.0322], ["Al", 0.7648, 0.4649, 0.0643], ["O", 0.5696, 0.9185, 0.4376], ["Al", 0.2198, 0.0061, 0.1973], ["Al", 0.8108, 0.1461, 0.311], ["B", 0.9929, 0.732, 0.2988], ["Al", 0.5646, 0.5429, 0.0591], ["N", 0.2596, 0.8526, 0.1934], ["Al", 0.6269, 0.3218, 0.2559], ["Al", 0.9191, 0.295, 0.8789], ["O", 0.8836, 0.2865, 0.3319], ["Al", 0.1565, 0.3408, 0.582], ["Al", 0.0732, 0.398, 0.0364], ["Al", 0.6953, 0.9767, 0.4795], ["O", 0.6226, 0.9833, 0.0084], ["Al", 0.9409, 0.2417, 0.4631], ["O", 0.7892, 0.6468, 0.8147], ["O", 0.2415, 0.578, 0.1233], ["O", 0.459, 0.8904, 0.2736], ["Al", 0.2398, 0.2342, 0.3685], ["O", 0.4224, 0.7786, 0.4365], ["O", 0.203, 0.5401, 0.8873], ["N", 0.6308, 0.4038, 0.1219], ["O", 0.8467, 0.5038, 0.636], ["Al", 0.5558, 0.7842, 0.1797], ["N", 0.0326, 0.2434, 0.5848], ["Al", 0.7322, 0.4058, 0.6928], ["Al", 0.6558, 0.1005, 0.9309], ["Al", 0.2707, 0.2166, 0.7587], ["B", 0.3946, 0.2947, 0.2165], ["Al", 0.6833, 0.2483, 0.5107], ["Al", 0.8977, 0.621, 0.7099], ["Al", 0.0709, 0.0965, 0.6335], ["O", 0.6453, 0.3535, 0.4035], ["O", 0.4839, 0.2883, 0.2812], ["B", 0.6502, 0.6298, 0.4109], ["Al", 0.7519, 0.6877, 0.1133], ["O", 0.0916, 0.23, 0.352], ["O", 0.0163, 0.538, 0.0216], ["O", 0.2671, 0.2285, 0.5132], ["N", 0.4053, 0.4124, 0.4923], ["O", 0.7158, 0.9636, 0.6249], ["Al", 0.5507, 0.1873, 0.6868], ["O", 0.1842, 0.1088, 0.7198], ["O", 0.4007, 0.2641, 0.1055], ["O", 0.718, 0.1204, 0.4301], ["B", 0.516, 0.9394, 0.0149], ["Al", 0.1188, 0.4567, 0.7831], ["Al", 0.8173, 0.2281, 0.0901], ["B", 0.5157, 0.748, 0.689], ["O", 0.9245, 0.8347, 0.8307], ["O", 0.4252, 0.001, 0.9808], ["O", 0.5028, 0.8337, 0.0556], ["O", 0.3101, 0.5426, 0.3534], ["Al", 0.816, 0.8865, 0.2721], ["O", 0.0894, 0.0088, 0.5003], ["O", 0.8397, 0.7713, 0.0224], ["Al", 0.2722, 0.223, 0.0334], ["O", 0.7038, 0.8112, 0.2112], ["Al", 0.6149, 0.9439, 0.7333], ["O", 0.4086, 0.2324, 0.698], ["O", 0.0718, 0.0015, 0.2408], ["Al", 0.2947, 0.4966, 0.9995], ["O", 0.6063, 0.6474, 0.1535], ["O", 0.7467, 0.6652, 0.4345], ["O", 0.8397, 0.025, 0.2243], ["Al", 0.796, 0.7766, 0.8845], ["O", 0.4128, 0.7128, 0.224], ["Al", 0.9789, 0.8481, 0.9739], ["O", 0.7925, 0.1337, 0.9749], ["N", 0.8246, 0.8954, 0.4318], ["Al", 0.1779, 0.7309, 0.1298], ["O", 0.0475, 0.3666, 0.8901], ["N", 0.5366, 0.6437, 0.6805], ["Al", 0.8491, 0.8921, 0.706], ["O", 0.1992, 0.419, 0.4551], ["O", 0.8272, 0.3039, 0.5385], ["N", 0.0675, 0.4286, 0.2025], ["O", 0.929, 0.8002, 0.2354], ["O", 0.2894, 0.3313, 0.2599], ["N", 0.6521, 0.4976, 0.7885], ["O", 0.6169, 0.4721, 0.598], ["O", 0.0201, 0.5959, 0.7928], ["O", 0.0706, 0.6668, 0.2333], ["Al", 0.5148, 0.338, 0.0299], ["Al", 0.9879, 0.558, 0.1651], ["O", 0.0618, 0.4487, 0.6428], ["Al", 0.4037, 0.2689, 0.5501], ["Al", 0.5498, 0.4523, 0.4675], ["O", 0.9404, 0.9977, 0.6446], ["Al", 0.2156, 0.4783, 0.2404], ["O", 0.5568, 0.214, 0.9585], ["O", 0.2468, 0.0887, 0.3264], ["O", 0.2174, 0.11, 0.0975], ["Al", 0.9706, 0.0529, 0.1447], ["O", 0.3252, 0.1959, 0.8969], ["O", 0.5329, 0.1932, 0.5345], ["B", 0.3662, 0.8223, 0.2277], ["N", 0.443, 0.4729, 0.0011], ["Al", 0.0971, 0.0749, 0.3675], ["O", 0.6675, 0.2711, 0.6662]]}, "structure_after_r2scan": {"lattice_angstrom": [[11.901, -0.12, 0.017], [-0.12, 11.437, 0.179], [0.017, 0.179, 12.153]], "sites_fractional": [["B", 0.3097, 0.45, 0.4398], ["O", 0.8599, 0.353, 0.7507], ["O", 0.8332, 0.3592, 0.9889], ["Al", 0.9414, 0.3756, 0.6273], ["Al", 0.9347, 0.9774, 0.5095], ["Al", 0.0098, 0.3026, 0.2505], ["O", 0.9302, 0.1482, 0.8583], ["O", 0.7287, 0.2228, 0.207], ["B", 0.5881, 0.5358, 0.6742], ["O", 0.8426, 0.567, 0.1501], ["O", 0.9309, 0.0976, 0.4152], ["Al", 0.0845, 0.627, 0.9231], ["N", 0.554, 0.5866, 0.3785], ["N", 0.5778, 0.0753, 0.8011], ["B", 0.7055, 0.5625, 0.8413], ["O", 0.7155, 0.8514, 0.8134], ["O", 0.4968, 0.8471, 0.7075], ["N", 0.9598, 0.9999, 0.0115], ["Al", 0.8604, 0.742, 0.4855], ["O", 0.2266, 0.3505, 0.7236], ["N", 0.0915, 0.7559, 0.005], ["N", 0.6909, 0.5909, 0.9542], ["Al", 0.4515, 0.123, 0.8897], ["N", 0.9758, 0.2332, 0.1186], ["B", 0.478, 0.8708, 0.389], ["B", 0.903, 0.0832, 0.948], ["O", 0.8828, 0.7561, 0.6288], ["Al", 0.4174, 0.6529, 0.3601], ["O", 0.9838, 0.7148, 0.4093], ["O", 0.2153, 0.361, 0.0375], ["Al", 0.7655, 0.4823, 0.0472], ["O", 0.566, 0.9207, 0.4383], ["Al", 0.2189, 0.0072, 0.209], ["Al", 0.811, 0.1504, 0.316], ["B", 0.9837, 0.7263, 0.2998], ["Al", 0.5679, 0.5604, 0.0513], ["N", 0.2617, 0.8536, 0.1951], ["Al", 0.6329, 0.3325, 0.2482], ["Al", 0.9139, 0.2996, 0.8696], ["O", 0.8882, 0.2883, 0.3303], ["Al", 0.1611, 0.338, 0.5879], ["Al", 0.0648, 0.3711, 0.0382], ["Al", 0.6913, 0.9712, 0.4889], ["O", 0.6122, 0.986, 0.0185], ["Al", 0.9477, 0.2435, 0.4616], ["O", 0.802, 0.6291, 0.8042], ["O", 0.243, 0.5857, 0.1229], ["O", 0.4574, 0.9014, 0.2736], ["Al", 0.2379, 0.2409, 0.3804], ["O", 0.4127, 0.7816, 0.4325], ["O", 0.2071, 0.542, 0.8879], ["N", 0.6358, 0.4144, 0.1128], ["O", 0.8581, 0.5133, 0.6181], ["Al", 0.5592, 0.7912, 0.1784], ["N", 0.0335, 0.2424, 0.5856], ["Al", 0.7402, 0.4103, 0.6729], ["Al", 0.6539, 0.1042, 0.9378], ["Al", 0.27, 0.2109, 0.7645], ["B", 0.3955, 0.2964, 0.2155], ["Al", 0.6878, 0.2491, 0.5071], ["Al", 0.911, 0.6201, 0.7067], ["Al", 0.0683, 0.0907, 0.6404], ["O", 0.6502, 0.3532, 0.3953], ["O", 0.4885, 0.3025, 0.2735], ["B", 0.6532, 0.6285, 0.4059], ["Al", 0.7755, 0.7146, 0.1517], ["O", 0.0895, 0.2293, 0.3573], ["O", 0.0174, 0.5214, 0.0181], ["O", 0.267, 0.214, 0.5228], ["N", 0.4059, 0.4042, 0.489], ["O", 0.7105, 0.9554, 0.6321], ["Al", 0.5595, 0.1821, 0.6873], ["O", 0.1781, 0.1023, 0.7292], ["O", 0.4008, 0.2581, 0.1088], ["O", 0.7182, 0.1185, 0.4316], ["B", 0.5048, 0.9402, 0.0153], ["Al", 0.1251, 0.4565, 0.7842], ["Al", 0.8198, 0.2392, 0.0896], ["B", 0.5038, 0.7381, 0.6845], ["O", 0.9159, 0.8259, 0.8396], ["O", 0.4183, 0.002, 0.9712], ["O", 0.4879, 0.8315, 0.0601], ["O", 0.3096, 0.5411, 0.3533], ["Al", 0.8133, 0.8991, 0.2861], ["O", 0.0853, 0.0015, 0.5096], ["O", 0.8363, 0.7769, 0.0297], ["Al", 0.2734, 0.2191, 0.0355], ["O", 0.6953, 0.8351, 0.226], ["Al", 0.614, 0.933, 0.7439], ["O", 0.4124, 0.2173, 0.7046], ["O", 0.0691, 0.9986, 0.2486], ["Al", 0.2926, 0.5009, 0.0024], ["O", 0.6285, 0.6609, 0.1439], ["O", 0.7529, 0.6548, 0.4303], ["O", 0.8527, 0.0366, 0.2271], ["Al", 0.7828, 0.7453, 0.8995], ["O", 0.4212, 0.7143, 0.2253], ["Al", 0.972, 0.8489, 0.9743], ["O", 0.7899, 0.1299, 0.991], ["N", 0.8214, 0.893, 0.4401], ["Al", 0.1781, 0.7365, 0.1266], ["O", 0.0511, 0.3549, 0.8867], ["N", 0.5165, 0.6305, 0.6612], ["Al", 0.8448, 0.8828, 0.7184], ["O", 0.202, 0.4037, 0.4525], ["O", 0.8337, 0.3101, 0.5315], ["N", 0.0742, 0.438, 0.212], ["O", 0.8929, 0.7769, 0.2443], ["O", 0.2915, 0.3304, 0.2607], ["N", 0.6488, 0.4913, 0.7673], ["O", 0.6218, 0.4706, 0.5805], ["O", 0.0282, 0.5935, 0.7926], ["O", 0.0626, 0.6784, 0.2293], ["Al", 0.5149, 0.3444, 0.0326], ["Al", 0.9935, 0.5593, 0.1547], ["O", 0.0725, 0.4533, 0.6429], ["Al", 0.4034, 0.2565, 0.5567], ["Al", 0.5497, 0.4462, 0.4568], ["O", 0.9351, 0.9966, 0.6538], ["Al", 0.2199, 0.4809, 0.2374], ["O", 0.5555, 0.2227, 0.9546], ["O", 0.2439, 0.0896, 0.3336], ["O", 0.2034, 0.1084, 0.1027], ["Al", 0.9862, 0.0655, 0.1417], ["O", 0.3232, 0.1996, 0.9003], ["O", 0.535, 0.1897, 0.5388], ["B", 0.3698, 0.8261, 0.2265], ["N", 0.4416, 0.4828, 0.0088], ["Al", 0.0941, 0.0681, 0.3763], ["O", 0.678, 0.2663, 0.6584]]}, "run_times": ["r²SCAN and HSE06 on the channel's crystal in our DFT code (4 atoms): 11 s on 16 vCPUs (Intel Xeon).", "melt, quench and vibrations of the glass with PET-MAD, 6 runs (130 atoms): 2,277 to 3,212 s each on 4 vCPUs (AMD EPYC).", "r²SCAN relaxation of the glass in our DFT code, 6 runs (130 atoms): 185 to 742 s each on 16 vCPUs (Intel Xeon).", "levels of the glass in our DFT code, once with HSE06 and twice with dielectric-dependent PBE0, 6 runs (130 atoms): 253 to 507 s each on 16 vCPUs (Intel Xeon).", "melt and quench of the insulator on the channel with PET-MAD, 10 runs (318 atoms): 1,314 to 1,953 s each on 16 vCPUs (AMD EPYC, Intel Xeon).", "r²SCAN relaxation of the stack in our DFT code, 10 runs (408 atoms): 375 to 2,450 s each on 16 vCPUs (Intel Xeon)."]}